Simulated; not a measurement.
{"formula": "Sn5O2(PO4)2", "space_group": "P-1", "property": "lattice thermal conductivity", "of": {"temperature_K": 600}, "method": {"name": "the phonons' Boltzmann equation with three-phonon, four-phonon and isotope scattering, and wave-like tunnelling between branches, on forces from r²SCAN", "program": "The DFT code, phono3py 4.13 and FourPhonon 1.3, with our own scripts for the force constants", "known_error": "In our tests near 300 K, some in PBEsol, crystals that were too anharmonic for this method or had imaginary modes came out at 0.3 to 4 times the measured value."}, "notes": ["The crystal is taken as perfectly ordered, and any mixing of its elements on one kind of site, as in a solid solution, would usually lower the conductivity, and greatly if their masses differ widely.", "An element's sites are numbered in the order in which the structure lists them.", "Wavevectors q are in the reciprocal axes of the conventional cell.", "The values leave out spin–orbit coupling.", "The remaining notes are on the crystal's structure and ground state.", "The gap in r²SCAN is typically 20 to 30% too narrow, by our tests."], "caution": "Some of these results are doubtful; see the notes after them.", "values": {"conductivity_W_per_m_K": null}, "structure": {"cell": {"a": 7.209, "b": 7.233, "c": 12.994, "alpha": 88.56, "beta": 86.54, "gamma": 61.73}, "sites": [["Sn", "2i", -0.0023, 0.3064, 0.3349], ["Sn", "2i", 0.062, 0.7664, 0.3684], ["Sn", "2i", 0.1964, 0.194, 0.8819], ["Sn", "2i", 0.325, 0.6928, 0.1249], ["Sn", "2i", 0.4432, 0.7828, 0.6414], ["P", "2i", 0.0617, 0.8029, 0.8954], ["P", "2i", 0.4768, 0.2385, 0.6223], ["O", "2i", 0.061, 0.7084, 0.212], ["O", "2i", 0.0792, 0.7089, 0.0062], ["O", "2i", 0.1112, 0.6266, 0.8172], ["O", "2i", 0.1154, 0.9093, 0.6494], ["O", "2i", 0.1673, 0.025, 0.1144], ["O", "2i", 0.2232, 0.8839, 0.8808], ["O", "2i", 0.3194, 0.4737, 0.6134], ["O", "2i", 0.3473, 0.7908, 0.3051], ["O", "2i", 0.3582, 0.1197, 0.6655], ["O", "2i", 0.4105, 0.8519, 0.4824]], "relaxed_in": "r²SCAN", "starting_structure": "a calculated one from the Materials Project"}, "ground_state": {"method": "r²SCAN", "program": "dft", "energy_above_hull_meV_per_atom": 0, "magnetic_order": "none"}, "notes_on_the_results": {"notes": ["The conductivity isn't settled, since at 600 K the calculated widths of its phonons are on average 10.5% of their frequencies, and we trust this perturbation theory only up to 8%. Without four-phonon scattering, whose calculated rates are unsure once they are so high, the mean width would be 5.8%. The fitted force constants give no imaginary phonon.", "The solution itself came to 0.58 W/(m K), as a mean over directions. That and the figures below may be far off, and count as no values. In our tests, crystals that were too anharmonic mostly came out at 0.4 to 0.9 times their measured conductivities, but CuI at 4 times. The force constants were fitted to the forces in 142 randomly displaced supercells, with Born charges found by perturbation theory with r²SCAN.", "By direction, the solution came to 0.56 W/(m K) along a, 0.62 along b and 0.59 along c, and its principal values are 0.51, 0.58 and 0.64. The lowest lies 27° from the normal to b and c.", "The heat capacity is 2.13 MJ/(m³ K). In displacements as large as classical thermal motion's, the cubic forces are 20% of the harmonic ones. The strongest bonds set that figure, which says little of a loosely held atom. Over all the modes, most of which carry little heat, the phonons' widths are on average 10.5% of their frequencies, and would be 5.8% without four-phonon scattering. Four-phonon collisions make 36% of the scattering of those that carry the heat.", "Half of the heat is carried by phonons below 25 cm⁻¹, and nine tenths below 254, in a spectrum that reaches 1096 and whose widest gap runs from 621 to 926. Half is carried by free paths of over 4.4 nm, in modes that hold 0.56% of the heat capacity. Half is carried by phonons that are faster than 1.4 km/s, and half by those that live longer than 2.8 ps. These medians follow whichever modes still carry the heat, so more scattering can raise them.", "By frequency, in steps of 100 cm⁻¹ from zero, the shares of the heat are 83, 5, 4, 1, 1 and 4%, with 4% above 600. By branch, counted from the lowest at each wavevector, the first 6 carry 22, 26, 16, 4, 3 and 2%, and the other 96 together 26%.", "These are the 8 modes with the largest shares of the heat on this mesh of 147 wavevectors, each with its number of equivalent wavevectors, its frequency, speed and lifetime, and their joint share: branch 2 at q = (0, 1/7, 0), ×2, 13 cm⁻¹, 1.6 km/s, 20 ps, 4.3%; branch 3 at q = (0, 1/7, 0), ×2, 21 cm⁻¹, 2.4 km/s, 8.6 ps, 4.2%; branch 1 at q = (0, 1/7, 0), ×2, 10 cm⁻¹, 1.6 km/s, 15 ps, 3.0%; branch 3 at q = (1/7, 1/7, 0), ×2, 22 cm⁻¹, 2.4 km/s, 5.7 ps, 2.8%; branch 2 at q = (1/7, 1/7, 0), ×2, 15 cm⁻¹, 1.8 km/s, 11 ps, 2.8%; branch 3 at q = (1/7, 0, 0), ×2, 20 cm⁻¹, 2.3 km/s, 5.3 ps, 2.4%; branch 2 at q = (1/7, 0, 0), ×2, 13 cm⁻¹, 1.7 km/s, 9.5 ps, 2.3%; branch 2 at q = (0, 0, 1/3), ×2, 12 cm⁻¹, 1.5 km/s, 8.7 ps, 2.2%. The modes nearest Γ also stand for the longer waves that the mesh misses, so their shares, and those of the lowest frequencies, depend on the mesh. The four-phonon rates are sampled at random, so the lifetime and share of a mode that is scattered mostly that way can be far off.", "It would be 23% higher without four-phonon scattering, the same with one isotope of each element, and the same by relaxation times. Tunnelling between modes gives 68% of it, or 0.39 W/(m K), which is left out of the shares of the heat above. Our own correction for the longest sound waves, which phono3py's mesh samples poorly, gives 5% of the conductivity. In grains of 100 nm, whose walls scatter every phonon, it is 0.56 W/(m K), or 97% as much. That includes 0.39 W/(m K) of tunnelling, which was calculated again with the walls' scattering added to the modes' widths. Of the heat in those grains, tunnelling aside, half is carried below 27 cm⁻¹ and nine tenths below 281, and the lowest three branches carry 61%. With tunnelling, the conductivity within such a grain is 0.54 W/(m K) along a, 0.60 along b and 0.58 along c. Tunnelling isn't calculated again for the mean values without four-phonon scattering and with one isotope of each element, but is held at 0.39 W/(m K).", "By the fitted force constants, the lowest optical mode at Γ is 31 cm⁻¹, with 79% of its kinetic energy on Sn (27% on Sn2 and 16% on Sn5) and 17% on O; and the lowest mode of the waves that double the cell, at q = (0, 0, 1/2), is 12 cm⁻¹, with 76% of its kinetic energy on Sn (24% on Sn5 and 22% on Sn1) and 18% on O. Under 40 cm⁻¹ the fit can be off by tens of cm⁻¹, and can hide a weak instability. A mode can be low because its atoms are heavy, so these shares needn't show which atom is held most loosely.", "At 600 K its phonons are strongly damped. Heat then also shifts their frequencies, which is left out, and can change the value by a third or more.", "A separate calculation of its harmonic spectrum, by frozen waves, found no imaginary mode at its own wavevectors."]}, "run_times": {"this_property": ["Drawing of randomly displaced supercells: 6 s on 4 vCPUs (Intel Xeon).", "r²SCAN single point, 142 runs: from 8 s (102 atoms, 2 k-points) to 83 s (170 atoms, 2 k-points) on 16 vCPUs, summing to 69 min.", "r²SCAN single point, 4 runs (102 atoms, 1 k-point): 46 to 61 s each on 4 vCPUs (Intel Xeon), summing to 3.6 min.", "r²SCAN DFPT permittivity and Born charges with their ground state (34 atoms, 18 k-points, further k-points of its own for the field's response): 99 s on 16 vCPUs (Intel Xeon 6975P-C).", "phono3py and FourPhonon, phonon Boltzmann transport with three-phonon scattering and randomly sampled four-phonon processes, after a fit of force constants to given forces (34 atoms, 147 three-phonon q-points): 37 min on 32 vCPUs (AMD EPYC).", "Together these used 38 vCPU-hours."]}}